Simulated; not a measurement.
{"formula": "V4AlSiC2", "space_group": "P-6m2", "property": "optical response and colour of a metal", "method": {"name": "r²SCAN", "program": "dft", "known_error": "In our tests on 21 metals, its reflectance near 633 nm missed the measured one by 4 percentage points in the median, but by 19 to 28 in copper, TiN and AuAl₂, and in an earlier test by 38 in VN."}, "notes": ["The spectrum is that of independent particles, without local fields or spin–orbit coupling. The free electrons' damping isn't calculated, but taken as 0.1 eV. The transitions between bands are smeared by 0.1 eV, and their lifetimes, which would smooth peaks and dips, are left out.", "A reflectance is a flat surface's at normal incidence, and the colour is that of its mirror reflection in daylight. They and ε are means over polarisations. The film is free-standing and has that mean ε, and the sunlight is AM1.5G. The sphere is far smaller than the wavelength, and a value for a range is a mean over photon energy. The dip is the lowest clear local minimum from 390 to 750 nm, and its place is only rough.", "The lowest plasmon is taken as the first energy at which ε₁ rises through zero with an ε₂ under 2, or under 5 if that zero is sharp. The strongest peak of energy loss can lie far higher. Over 8 eV ε₁ often grazes zero, so the plasmon can be many eV wide, and another zero could have counted. Its energy hasn't been tested against measurement."], "values": {"unscreened_plasma_energy_of_free_electrons_eV": 3.86, "least_unscreened_plasma_energy_over_polarisations_eV": 1.41, "polarisation_of_plasmon_and_onset": "across c", "lowest_plasmon_eV": 18.93, "interband_onset_eV": null, "reflectance_percent": {"450 nm": 48, "550 nm": 43, "633 nm": 47, "650 nm": 48}, "permittivity_at_633_nm": {"ε1": 4.1, "ε2": 18}, "dip_in_reflectance": {"wavelength_nm": 550, "reflectance_percent": 43}, "interband_ε2": {"0.5 eV": 62, "0.75 eV": 25, "1 eV": 24, "1.25 eV": 25, "1.5 eV": 27, "2 eV": 18, "3 eV": 13, "5 eV": 15}, "colour_CIELAB": {"L*": 73, "a*": 3, "b*": -2, "C*": 4}, "sunlight_absorbed_by_an_opaque_piece_percent": 47, "daylight_through_a_10_nm_film_percent": 28, "width_of_hyperbolic_range_eV": 0.0, "absorption_of_a_small_sphere_in_water_um2_per_um3": {"400 to 700 nm": 13, "700 to 1350 nm": 5.5}, "mean_interband_ε2_from_800_to_2500_nm": 29}, "structure": {"cell": {"a": 2.914, "c": 12.525}, "sites": [["V", "2g", 0, 0, 0.3482], ["V", "2h", "1/3", "2/3", 0.1707], ["Al", "1a", 0, 0, 0], ["Si", "1d", "1/3", "2/3", 0.5], ["C", "2i", "2/3", "1/3", 0.258]], "relaxed_in": "r²SCAN", "starting_structure": "a calculated one, made by putting other elements into a structure from the Materials Project or the Crystallography Open Database and relaxing it with the learned potential PET-OMat"}, "ground_state": {"method": "r²SCAN", "program": "dft", "energy_above_hull_meV_per_atom": 28, "magnetic_order": "none"}, "notes_on_the_results": {"notes": ["The DFT code found the electrons' ground state again for the spectrum, with its own PAW datasets, at the structure that an earlier build had relaxed. The spectrum's ε₁ includes, at each photon energy, the part from the empty bands above those that are summed, and from the atoms' cores where their datasets allow that.", "The free electrons' plasma energy is 3.86 eV (4.6 across c and 1.4 along c). The plasmon is given for light polarised across c, where the crystal conducts best. That polarisation's ε₁ first rises through zero at 0.99 eV, but with an ε₂ of 19 that is too damped to count as a plasmon. The lowest zero that is sharp, or has little loss, is the plasmon at 18.93 eV.", "Up to 8 eV, the mean ε₂ of the transitions between bands has local peaks of 18 at 3.9 eV and 15 at 5.1 eV. For light polarised across c, the ε₂ of the transitions between bands is already over 1 at 0.3 eV, the lowest energy that is looked at, so no onset is given. A clear window, in which it stays under 1 just above the plasmon, is looked for only where the plasmon lies under 5 eV.", "At 633 nm, by axis, ε is 2.8 + 13i across c and 6.7 + 27i along c. Depending on the polarisation, it reflects 43% across c and 55% along c, a contrast of 12 points.", "The absorption of a small sphere of it in water has no strong, clear peak between 0.5 and 5 eV, but rises to 30 μm² per μm³ by 5 eV. The sphere's plasmon needs ε₁ near −3.5 and a small ε₂.", "From 0.3 eV, the lowest energy that is looked at, to 0.99 eV, ε₁ is negative for one polarisation and positive for another, and that is the widest of several such stretches. But to count as hyperbolic it has to be larger in size than ε₂ in both, and no such range is 0.05 eV wide. Within that stretch it comes nearest at 0.40 eV, where ε is −90 + 93i across c and 39 + 69i along c.", "ε₁ only grazes zero at the plasmon of 18.93 eV, so a small change in ε₁ would remove that crossing. At energies just above the plasmon it stays under 0.02, and it turns negative again at 19.05 eV. Its widest positive stretch after that is from 21.27 eV to the spectrum's end, at 24.00 eV."]}, "run_times": {"this_property": ["r²SCAN single point with independent-particle optics (8 atoms, 900 k-points, 52 empty bands, k·p interpolation between the k-points): 16 s on 16 vCPUs (Intel Xeon)."]}}